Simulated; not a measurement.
{"formula": "CaGaSn", "space_group": "P6_3/mmc", "property": "Seebeck coefficient against doping and temperature", "of": {"carriers": "electrons"}, "method": {"name": "Boltzmann equation at a constant relaxation time, on r²SCAN's bands with spin–orbit coupling", "program": "The DFT code and BoltzTraP2 26.3.1", "known_error": "In our tests on six undoped semimetals at 300 K, it had the wrong sign in four, and missed the measured coefficients by 9 to 177 μV/K. In later tests with the DFT code on ScAs and WSi₂, whose bands overlap by over 1 eV, it had the right signs, and missed their small coefficients by up to 7 μV/K. Our only test on a doped crystal whose bands overlap by over 0.1 eV in r²SCAN was Cu₃SbSe₄, which is really a semiconductor, and there it missed measured coefficients by up to 340 μV/K. Our checks add no k-points between the lines that a note describes, so a value can occasionally be off by several times what they show, above all where many bands cross near an edge, as in a supercell."}, "notes": ["Each mass is that of one parabolic band with as many electrons and the same conductivity or Seebeck coefficient. Those are of the electrons alone, and count the undoped crystal's own among them.", "The values without an axis are for grains of all orientations side by side.", "While one sign of carrier conducts, the coefficient depends on how the relaxation time changes with energy, and not on its length. The second set of values has scattering in proportion to the density of states, which in doped crystals missed measurements by more, nearly always falling short, and sometimes had the wrong sign. Among undoped semimetals it had the measured sign in CoSi, NbP, NbAs, TaAs and ScAs, but on r²SCAN's bands not in Fe₂VAl.", "Doping only moves the Fermi level in the static crystal's bands, which is crude at 10²¹ per cm³. Phonon drag and polarons are left out, and whether the crystal can be so doped or so heated isn't calculated."], "caution": "Some of these results are doubtful; see the notes after them.", "values": {"net_doping_per_cm3": [1e+18, 1e+19, 1e+20, 1e+21], "seebeck_coefficient_microvolt_per_K": {"300 K": [-12, -13, -17, -21], "600 K": [-26, -27, -30, -40], "900 K": [-36, -37, -40, -55]}, "seebeck_coefficient_with_scattering_by_density_of_states_microvolt_per_K": {"300 K": [20, 21, 21, 7], "600 K": [24, 24, 26, 19], "900 K": [26, 26, 28, 26]}, "seebeck_coefficient_by_axis_microvolt_per_K": {"a": {"300 K": [-15, -15, -20, -27], "600 K": [-31, -31, -36, -50], "900 K": [-42, -42, -48, -68]}, "c": {"300 K": [null, null, null, -9], "600 K": [null, null, null, -21], "900 K": [-28, -28, -29, -32]}}, "conductivity_over_relaxation_time_1e18_per_ohm_m_s": {"300 K": [null, 59, 61, 94], "600 K": [60, 61, 63, 92], "900 K": [63, 63, 65, 91]}, "conductivity_over_relaxation_time_by_axis_1e18_per_ohm_m_s": {"a": {"300 K": [50, 51, 53, 92], "600 K": [53, 53, 56, 90], "900 K": [57, 57, 59, 90]}, "c": {"300 K": [null, null, null, 98], "600 K": [null, null, null, 96], "900 K": [75, 75, 77, 95]}}, "undoped_seebeck_coefficient_microvolt_per_K": {"300 K": -12, "600 K": -26, "900 K": -36}, "undoped_seebeck_coefficient_with_scattering_by_density_of_states_microvolt_per_K": {"300 K": 20, "600 K": 24, "900 K": 26}, "undoped_seebeck_coefficient_by_axis_microvolt_per_K": {"a": {"300 K": -15, "600 K": -31, "900 K": -42}, "c": {"300 K": null, "600 K": null, "900 K": -28}}, "undoped_conductivity_over_relaxation_time_1e18_per_ohm_m_s": {"300 K": null, "600 K": 60, "900 K": 63}, "undoped_conductivity_over_relaxation_time_by_axis_1e18_per_ohm_m_s": {"a": {"300 K": 50, "600 K": 53, "900 K": 57}, "c": {"300 K": null, "600 K": null, "900 K": 75}}, "undoped_carriers_of_each_sign_per_cm3": {"300 K": 3.5e+20, "600 K": 3.8e+20, "900 K": 4.2e+20}, "fermi_level_above_the_conduction_band_bottom_eV": {"300 K": [0.33, 0.33, 0.35, 0.5], "600 K": [0.31, 0.31, 0.34, 0.48], "900 K": [0.29, 0.29, 0.32, 0.47]}, "conductivity_mass_in_electron_masses": {"300 K": [null, 0.34, 0.35, 0.45], "600 K": [0.35, 0.35, 0.37, 0.47], "900 K": [0.38, 0.38, 0.4, 0.5]}, "seebeck_mass_in_electron_masses": {"300 K": [0.67, 0.68, 0.79, 1.2], "600 K": [0.75, 0.76, 0.82, 1.2], "900 K": [0.84, 0.84, 0.89, 1.2]}, "highest_power_factor_over_relaxation_time_1e10_W_per_m_K2_s": {"300 K": null, "600 K": 14, "900 K": 28}, "doping_at_that_power_factor_per_cm3": {"300 K": null, "600 K": 1e+21, "900 K": 1e+21}, "seebeck_coefficient_at_that_power_factor_microvolt_per_K": {"300 K": null, "600 K": -40, "900 K": -55}, "overlap_of_these_bands_eV": 0.86}, "structure": {"cell": {"a": 4.468, "c": 17.753}, "sites": [["Ca", "2a", 0, 0, 0], ["Ca", "2b", 0, 0, 0.25], ["Ga", "4f", "1/3", "2/3", 0.1665], ["Sn", "4f", "1/3", "2/3", 0.6146]], "relaxed_in": "r²SCAN", "starting_structure": "a calculated one from the Materials Project"}, "ground_state": {"method": "r²SCAN", "program": "dft", "energy_above_hull_meV_per_atom": 0, "magnetic_order": "none"}, "notes_on_the_results": {"notes": ["The undoped crystal's own electrons and holes change the coefficient by 10 μV/K or more up to 10²¹ per cm³ at 300 K, up to 10²¹ at 600 K and up to 10²¹ at 900 K, and the second set's often at heavier doping and lower temperature too. Those values hang on the overlap, and on giving electrons and holes the same relaxation time. r²SCAN can close a real gap. HSE06 gives these bands no gap.", "The bands have an overlap of 0.86 eV, against an overlap of 0.79 eV without spin–orbit coupling. A narrow gap or an overlap can change much with the method, and these results with it.", "The sums count the calculated bands' states within 1.2 eV of the band edges, with BoltzTraP2's limit on the Fermi function's argument (fd._FD_XMAX) set to 60. For the second set, our script finds the mean squared velocity at each energy in bins of 0.005 meV, on up to eight randomly shifted k-meshes.", "BoltzTraP2 interpolated the bands from 2,197 k-points that symmetry leaves distinct, and misses further points in and around the overlap by about 1 meV. The crystal's lattice planes lie up to 17.8 Å apart, so each k-point near a band edge was put on a line of 12 across the zone, at right angles to those planes. As a check, the sums were repeated with lines of half as many, and with a Fourier series that is smoother from one line to the next, and on a coarser mesh of the interpolated bands, each time with other random shifts. That changes the given tables of Seebeck coefficients and conductivities by 5% or less, with a coefficient's size taken as at least 86 μV/K and at most 500. Any that it changes by over 5%, or doesn't give, is null, as is an axis's coefficient wherever its conductivity is. So is any mass or power factor that rests on one, or itself changes by over 10%, or whose best doping isn't settled.", "If the real crystal has a gap, even HSE06 may leave it too narrow or closed, since the structure was relaxed without one, which can move the bonds that set it.", "The undoped values hang on the overlap, and the coefficient above all on the assumption that electrons and holes have the same relaxation time. At 300, 600 and 900 K the two sets disagree even in its sign, so the bands alone don't settle it.", "The highest power factor is sought among the dopings of 10¹⁷ to 10²¹ per cm³ that give the coefficient the carriers' own sign, and leave the Fermi level within 0.5 eV of the overlap. At 600 and 900 K it is still rising at one of those limits. At 600 and 900 K its coefficient is under 100 μV/K in size, so the carriers' own conduction of heat would leave a poor thermoelectric."]}, "run_times": {"this_property": ["r²SCAN+SOC single point with band energies, 13 runs (12 atoms, 243 k-points): from 23 s (bands at 24 k-points) to 5.8 min (bands at 225 k-points) on 16 vCPUs, summing to 26 min.", "BoltzTraP2, band interpolation and Boltzmann transport, 4 runs (12 atoms, 21 bands): from 2.2 min to 5.6 min (both of those: 2,197 irreducible k-points) on 4 vCPUs, summing to 16 min.", "Together these used 8.1 vCPU-hours."]}}